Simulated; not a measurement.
{"formula": "TiMn2Co5", "space_group": "I4/mmm", "property": "plasma frequency and Fermi velocity", "method": {"name": "r²SCAN", "program": "The DFT code and BoltzTraP2 26.3.1", "known_error": "In our tests on 28 metals, its plasma frequencies missed the measured ones by 13% in the median and were mostly too high, most of all in the magnets Fe and FeSn, at 1.7 and 2.6 times the measured."}, "notes": ["BoltzTraP2 interpolated the bands from 525 irreducible k-points. The sums over the Fermi surface are at 300 K, without spin–orbit coupling. The plasma frequency is Drude's, unscreened. All electrons are taken to have one mean free path λ, which isn't calculated. Correlations that make electrons heavier are left out.", "These are the figures of the magnetic order that is given, and can change much with that order.", "The remaining notes are on the crystal's structure and ground state.", "r²SCAN puts the magnetic metals Cr, Fe and Co too low in energy beside many of their compounds, so one that has been made can seem unstable, most of all where that element is among its competing phases.", "r²SCAN can give a metal moments that are too large, or that the real one lacks, and can choose the wrong order."], "values": {"plasma_frequency_eV": 3.22, "rms_fermi_velocity_1e5_m_per_s": 2.66, "resistivity_times_mean_free_path_1e-16_ohm_m2": 15.3, "lowest_plasma_frequency_eV": 2.07, "highest_plasma_frequency_eV": 3.66, "resistivity_times_mean_free_path_along_best_axis_1e-16_ohm_m2": 11.8, "resistivity_times_mean_free_path_along_worst_axis_1e-16_ohm_m2": 37.6, "spin_polarisation_of_current_percent": 55}, "structure": {"cell": {"a": 4.075, "c": 11.55}, "sites": [["Ti", "2a", 0, 0, 0], ["Mn", "4e", 0, 0, 0.2528], ["Co", "2b", 0, 0, 0.5], ["Co", "8g", 0, 0.5, 0.1223]], "relaxed_in": "r²SCAN", "starting_structure": "a calculated one from the Alexandria database"}, "ground_state": {"method": "r²SCAN", "program": "dft", "energy_above_hull_meV_per_atom": 42, "magnetic_order": "ferrimagnetic"}, "notes_on_the_results": {"notes": ["The plasma frequency is 3.66 eV in the ab plane and 2.07 along c, with a root mean square of 3.22.", "The resistivity times λ is 11.8 × 10⁻¹⁶ Ω m² in the ab plane and 37.6 along c, with a harmonic mean of 15.3.", "The mean plasma frequency is 2.83 eV for the majority spin and 1.53 eV for the minority spin, which add in squares. In these sums the two spins have 0.32 and 0.35 states per eV and atom, with root-mean-square velocities of 3.39 and 1.75 × 10⁵ m/s. With one relaxation time, the current's spin polarisation is 55%, in favour of the majority spin."]}, "run_times": {"this_property": ["r²SCAN single point with band energies, 6 runs (8 atoms, 864 k-points, spin-polarised): from 11 s (bands at 87 k-points) to 45 s (bands at 320 k-points) on 16 vCPUs, summing to 1.8 min.", "BoltzTraP2, band interpolation and Boltzmann transport, 3 runs (8 atoms, 13 bands): from 9 s (87 irreducible k-points) to 11 s (525 irreducible k-points) on 4 vCPUs (AMD EPYC), summing to 29 s.", "Together these used 31 vCPU-minutes."]}}